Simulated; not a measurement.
{"formula": "SrZnP", "space_group": "Pnma", "property": "optical response and colour of a metal", "method": {"name": "r²SCAN", "program": "dft", "known_error": "In our tests on 21 metals, its reflectance near 633 nm missed the measured one by 4 percentage points in the median, but by 19 to 28 in copper, TiN and AuAl₂, and in an earlier test by 38 in VN."}, "notes": ["The spectrum is that of independent particles, without local fields or spin–orbit coupling. The free electrons' damping isn't calculated, but taken as 0.1 eV. The transitions between bands are smeared by 0.1 eV, and their lifetimes, which would smooth peaks and dips, are left out.", "A reflectance is a flat surface's at normal incidence, and the colour is that of its mirror reflection in daylight. They and ε are means over polarisations. The film is free-standing and has that mean ε, and the sunlight is AM1.5G. The sphere is far smaller than the wavelength, and a value for a range is a mean over photon energy.", "The lowest plasmon is taken as the first energy at which ε₁ rises through zero with an ε₂ under 2, or under 5 if that zero is sharp. The strongest peak of energy loss can lie far higher. Over 8 eV ε₁ often grazes zero, so the plasmon can be many eV wide, and another zero could have counted. Its energy hasn't been tested against measurement."], "structure": {"cell": {"a": 7.298, "b": 4.432, "c": 9.056}, "sites": [["Sr", "4c", 0.1364, 0.25, 0.149], ["Zn", "4c", 0.48, 0.25, 0.9044], ["P", "4c", 0.1611, 0.25, 0.8173]], "relaxed_in": "r²SCAN", "starting_structure": "a calculated one from the Alexandria database"}, "values": {"unscreened_plasma_energy_of_free_electrons_eV": 2.28, "least_unscreened_plasma_energy_over_polarisations_eV": 1.26, "polarisation_of_plasmon_and_onset": "along a", "lowest_plasmon_eV": 13.0, "interband_onset_eV": null, "reflectance_percent": {"450 nm": 36, "550 nm": 27, "633 nm": 24, "650 nm": 24}, "permittivity_at_633_nm": {"ε1": 6.6, "ε2": 4.1}, "interband_ε2": {"0.5 eV": 11, "0.75 eV": 9.4, "1 eV": 9.6, "1.25 eV": 7.5, "1.5 eV": 4.8, "2 eV": 3.9, "3 eV": 11, "5 eV": 7.4}, "colour_CIELAB": {"L*": 59, "a*": 0, "b*": -12, "C*": 12}, "sunlight_absorbed_by_an_opaque_piece_percent": 68, "daylight_through_a_10_nm_film_percent": 58, "width_of_hyperbolic_range_eV": 0.0, "absorption_of_a_small_sphere_in_water_um2_per_um3": {"400 to 700 nm": 8.1, "700 to 1350 nm": 8.7}, "mean_interband_ε2_from_800_to_2500_nm": 8.5}, "ground_state": {"method": "r²SCAN", "program": "dft", "energy_above_hull_meV_per_atom": 124, "magnetic_order": "none"}, "notes_on_the_results": {"notes": ["The free electrons' plasma energy is 2.28 eV (2.8 along a, 2.4 along b and 1.3 along c). The plasmon is given for light polarised along a, where the crystal conducts best. That polarisation's ε₁ first rises through zero at 0.79 eV, but with an ε₂ of 9.6 that is too damped to count as a plasmon. The lowest zero that is sharp, or has little loss, is the plasmon at 13.00 eV.", "Up to 8 eV, the mean ε₂ of the transitions between bands has local peaks of 11 at 0.6 eV and 11 at 3.0 eV. For light polarised along a, the ε₂ of the transitions between bands is already over 1 at 0.3 eV, the lowest energy that is looked at, so no onset is given. A clear window, in which it stays under 1 just above the plasmon, is looked for only where the plasmon lies under 5 eV.", "At 633 nm, depending on the polarisation, it reflects 25% along a, 19% along b and 28% along c, a contrast of 9 points.", "Between 0.5 and 5 eV, a small sphere of it in water absorbs with its most prominent peak at 1.34 eV, where its cross-section for each volume is 11 μm² per μm³ and ε is 0.23 + 7.5i for the polarisation that absorbs most. By 5 eV that cross-section has risen further, to 57. The sphere's plasmon needs ε₁ near −3.5 and a small ε₂.", "From 4.03 eV to 6.18 eV, ε₁ is negative for one polarisation and positive for another, and that is the widest of several such stretches. But to count as hyperbolic it has to be larger in size than ε₂ in both, and no such range is 0.05 eV wide. Within that stretch it comes nearest at 5.17 eV, where ε is −1.1 + 6.5i along a, 2.9 + 7.5i along b and −3.1 + 8.1i along c."]}, "run_times": {"this_property": ["r²SCAN single point with independent-particle optics (12 atoms, 200 k-points, 100-point k-mesh for the optics, 158 bands, k·p interpolation between the k-points): 3.1 min on 4 vCPUs (Intel Xeon)."]}}